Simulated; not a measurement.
{"formula": "C2H2F3NO", "space_group": "P2_12_12_1", "property": "effective masses", "method": {"name": "r²SCAN+rVV10 without spin–orbit coupling or phonons, as the bare bands' conductivity masses, averaged over each edge's carriers at 300 K", "program": "The DFT code and BoltzTraP2 26.3.1"}, "notes": ["A carrier's mass is the harmonic mean over directions.", "The distance to the next band is the least at one k-point, among the states within 0.1 eV of the edge.", "Values are capped at 50 mₑ. A heavier mass is only rough, and the interpolation's noise can make it far too light.", "Coordinates of k are in the reciprocal axes of the conventional cell.", "The remaining notes are on the crystal's structure and ground state.", "In a crystal of molecules, the gap in r²SCAN+rVV10 was typically 35 to 45% narrower than by G₀W₀ in our tests."], "values": {"electron_mass_mₑ": 13, "electron_masses_by_direction_mₑ": {"along c": 9.7, "along a": 14, "along b": 20}, "electron_density_of_states_mass_mₑ": 16, "effective_density_of_conduction_states_at_300_K_per_cm3": 1.6e+21, "conduction_bottom_at": "near k = (0, 0.33, 0)", "distance_to_the_next_conduction_band_eV": 0.0, "hole_mass_mₑ": 16, "hole_masses_by_direction_mₑ": {"along a": 5.7, "along c": "over 50", "along b": "over 50"}, "hole_density_of_states_mass_mₑ": 24, "effective_density_of_valence_states_at_300_K_per_cm3": 3e+21, "valence_top_at": "near k = (0.19, 0, 0)", "distance_to_the_next_valence_band_eV": 0.0}, "structure": {"cell": {"a": 4.46, "b": 5.735, "c": 14.247}, "sites": [["C", "4a", 0.1782, 0.0293, 0.0704], ["C", "4a", 0.2169, 0.6726, 0.1603], ["H", "4a", 0.074, 0.621, 0.8902], ["H", "4a", 0.1856, 0.8335, 0.5378], ["O", "4a", 0.0959, 0.5301, 0.4329], ["N", "4a", 0.1547, 0.1372, 0.6127], ["F", "4a", 0.0285, 0.55, 0.1057], ["F", "4a", 0.0581, 0.7387, 0.2359], ["F", "4a", 0.0652, 0.4707, 0.689]], "relaxed_in": "r²SCAN+rVV10", "starting_structure": "a measured one from the Crystallography Open Database"}, "ground_state": {"method": "r²SCAN+rVV10", "program": "dft", "energy_above_hull_meV_per_atom": 146, "magnetic_order": "none"}, "notes_on_the_results": {"notes": ["Holes, whose edge lies at a point near k = (0.19, 0, 0): 5.72 mₑ along a, 86 along c and 400 along b, with a harmonic mean of 15.9. Their density-of-states mass, with all bands and valleys, is 24.1 mₑ. At the edge's own wavevector, the next band lies 0.03 eV lower. Among the states within 0.1 eV of the edge, that vertical distance falls to zero.", "The remaining notes are on the crystal's structure and ground state.", "Its volume ends 9% smaller than in the measured structure from which it began. The calculation leaves out thermal and zero-point expansion."], "on_the_method": {"known_error": "We have no test on crystals of molecules or on bands as narrow as its electrons' and holes', whose masses depend strongly on the functional, and whose real carriers often hop as small polarons."}}, "run_times": {"this_property": ["r²SCAN+rVV10 single point with band energies, 5 runs (36 atoms, 24 k-points): from 9 s (bands at 36 k-points) to 73 s (bands at 320 k-points) on 16 vCPUs (AMD EPYC), summing to 4.0 min.", "r²SCAN+rVV10 single point with band energies (36 atoms, 24 k-points, bands at 2 k-points): 18 s on 4 vCPUs (AMD EPYC).", "BoltzTraP2, band interpolation and Boltzmann transport (36 atoms, 8 bands, 398 irreducible k-points): 4 s on 4 vCPUs (AMD EPYC).", "Together these used 65 vCPU-minutes."]}}